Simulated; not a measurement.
{"series": "Guests as interstitials at the coincidence interface of C54 TiSi2(001) with Ti-terminated TiN(111)", "what_changes": "the guest", "about": "These values are gathered from the members' own records, and the series may have further members that aren't given here. A pair of members is compared in the methods that have both. The methods disagree on it if two put it in opposite orders, each by more than any stated margin, and it's otherwise too close to tell if one is within that margin. Signs are counted likewise. A percentage is null where the mean size is within the margin. Agreement between methods doesn't show that they're right.", "quantities": [{"quantity": "segregation energy, in eV: the guest's lowest form at the interface less its lowest in the bulk, so negative where it's bound", "methods_and_checks": ["r²SCAN relaxations, from a learned potential's search, with the other methods as single points on those structures, scaled to their own lattices. They're at 0 K, with one guest in a small periodic cell. A guest is kept to its named sort of site, in the bulk too, though it may prefer another. In our tests on 6 cases at interfaces, twice the area moved the lowest segregation energy by 0.04 eV on average (8% of the mean size, and at most 0.11 eV), and the change in the work of separation by 0.07 eV on average (8% of the mean size, and at most 0.18 eV). Harder searches on other potentials found a form over 0.05 eV lower, in the bulk or at the interface, in none of 20 random cases, and on the faces in 4 of 20. None of those tests had a compound wire or SiO2. An added guest in a conducting compound has many forms. Too few measurements could be compared to pass or fail our segregation energies at interfaces. Against the only one, a loosely measured enthalpy at Al's interface with Al₂O₃, r²SCAN bound the guest too weakly, by 57% of the measured size."], "members": [{"member": "H as an interstitial", "note": "In r²SCAN, at the interface, the final single point has forces of up to 0.46 eV/Å, so the form may lie somewhat lower. In r²SCAN, PBEsol and RPBE, at the interface, the cell without the guest is magnetic, which may be an artefact.", "r²SCAN": -1.1, "PBEsol": -0.97, "RPBE": -0.99}, {"member": "B as an interstitial", "note": "In r²SCAN, at the interface, the final single point has forces of up to 0.46 eV/Å, so the form may lie somewhat lower. In r²SCAN, PBEsol and RPBE, at the interface, the cell without the guest is magnetic, which may be an artefact.", "r²SCAN": -1.21, "PBEsol": -1.16, "RPBE": -1.14}, {"member": "C as an interstitial", "note": "In r²SCAN, at the interface, the final single point has forces of up to 0.47 eV/Å, so the form may lie somewhat lower. In r²SCAN, PBEsol and RPBE, at the interface, the cell without the guest is magnetic, which may be an artefact.", "r²SCAN": -2.46, "PBEsol": -2.4, "RPBE": -2.32}, {"member": "N as an interstitial", "note": "In r²SCAN, at the interface, the final single point has forces of up to 0.46 eV/Å, so the form may lie somewhat lower. In r²SCAN, PBEsol and RPBE, at the interface, the cell without the guest is magnetic, which may be an artefact.", "r²SCAN": -2.36, "PBEsol": -2.41, "RPBE": -2.25}, {"member": "O as an interstitial", "note": "In r²SCAN, at the interface, the final single point has forces of up to 0.46 eV/Å, so the form may lie somewhat lower. In r²SCAN, PBEsol and RPBE, at the interface, the cell without the guest is magnetic, which may be an artefact.", "r²SCAN": -2.77, "PBEsol": -2.68, "RPBE": -2.58}, {"member": "F as an interstitial", "note": "A form that counts at the interface moves three or more of the host's atoms by over 0.6 Å in this narrow cell, so its energy may depend on the coverage. In r²SCAN, at the interface, the final single point has forces of up to 0.41 eV/Å, so the form may lie somewhat lower. In r²SCAN, PBEsol and RPBE, at the interface, the cell without the guest is magnetic, which may be an artefact.", "r²SCAN": -2.93, "PBEsol": -2.66, "RPBE": -2.73}], "agreement": {"margin": 0.05, "all methods": {"on_each_member's_sign": {"agree": 6, "disagree": 0}, "on_each_pair's_order": {"agree": 13, "disagree": 0, "too_close_to_tell": 2}}, "PBEsol against r²SCAN": {"on_each_member's_sign": {"agree": 6, "disagree": 0}, "on_each_pair's_order": {"agree": 13, "disagree": 0, "too_close_to_tell": 2}, "mean_difference": 0.0917, "mean_absolute_difference_as_percent_of_the_mean_size": 5.1, "mean_absolute_difference_in_changes_between_members_as_percent_of_their_mean_size": 13.4}, "RPBE against r²SCAN": {"on_each_member's_sign": {"agree": 6, "disagree": 0}, "on_each_pair's_order": {"agree": 15, "disagree": 0}, "mean_difference": 0.137, "mean_absolute_difference_as_percent_of_the_mean_size": 6.4, "mean_absolute_difference_in_changes_between_members_as_percent_of_their_mean_size": 6.6}}}, {"quantity": "change in the ideal work of separation, in eV for each guest, when the interface is parted into two free faces, with the guest on the face of the wire", "methods_and_checks": ["r²SCAN relaxations, from a learned potential's search, with the other methods as single points on those structures, scaled to their own lattices. They're at 0 K, with one guest in a small periodic cell. A guest is kept to its named sort of site, in the bulk too, though it may prefer another. In our tests on 6 cases at interfaces, twice the area moved the lowest segregation energy by 0.04 eV on average (8% of the mean size, and at most 0.11 eV), and the change in the work of separation by 0.07 eV on average (8% of the mean size, and at most 0.18 eV). Harder searches on other potentials found a form over 0.05 eV lower, in the bulk or at the interface, in none of 20 random cases, and on the faces in 4 of 20. None of those tests had a compound wire or SiO2. An added guest in a conducting compound has many forms. This sort missed its lab check, of the sign of a guest's effect on adhesion. With the guest in the lowest form that counted on either face, r²SCAN (in some cases r²SCAN+rVV10) had the right sign in 12 of 13 cases where it lowers a measured adhesion, and in 6 of 11 where it raises one (3 of 11 before we found values on oxides' faces unsound, and stopped counting them). With the guest kept on the wire's face those were 9 of 13 and 9 of 11. Most of the measurements are loose, and a bare face can be far more reactive than a real one."], "members": [{"member": "H as an interstitial", "note": "In r²SCAN, at the interface, the final single point has forces of up to 0.46 eV/Å, so the form may lie somewhat lower. In r²SCAN, PBEsol and RPBE, at the interface, the cell without the guest is magnetic, which may be an artefact. In r²SCAN, PBEsol and RPBE, on the faces, the cell without the guest is magnetic, and the guest can change its moments. The clean TiSi2 parts more easily within itself, so this isn't where the joint would break, and its own atoms may also gain by staying on the other face.", "r²SCAN": 0.31, "PBEsol": 0.31, "RPBE": 0.21}, {"member": "B as an interstitial", "note": "In r²SCAN, at the interface, the final single point has forces of up to 0.46 eV/Å, so the form may lie somewhat lower. In r²SCAN, PBEsol and RPBE, at the interface, the cell without the guest is magnetic, which may be an artefact. In r²SCAN, PBEsol and RPBE, on the faces, the cell without the guest is magnetic, and the guest can change its moments. The clean TiSi2 parts more easily within itself, so this isn't where the joint would break, and its own atoms may also gain by staying on the other face.", "r²SCAN": 0.09, "PBEsol": 0.33, "RPBE": 0.11}, {"member": "C as an interstitial", "note": "In r²SCAN, at the interface, the final single point has forces of up to 0.47 eV/Å, so the form may lie somewhat lower. In r²SCAN, PBEsol and RPBE, at the interface, the cell without the guest is magnetic, which may be an artefact. In r²SCAN, PBEsol and RPBE, on the faces, the cell without the guest is magnetic, and the guest can change its moments. The clean TiSi2 parts more easily within itself, so this isn't where the joint would break, and its own atoms may also gain by staying on the other face.", "r²SCAN": 0.02, "PBEsol": 0.15, "RPBE": -0.02}, {"member": "N as an interstitial", "note": "In r²SCAN, at the interface, the final single point has forces of up to 0.46 eV/Å, so the form may lie somewhat lower. In r²SCAN, PBEsol and RPBE, at the interface, the cell without the guest is magnetic, which may be an artefact. In r²SCAN, PBEsol and RPBE, on the faces, the cell without the guest is magnetic, and the guest can change its moments. The clean TiSi2 parts more easily within itself, so this isn't where the joint would break, and its own atoms may also gain by staying on the other face.", "r²SCAN": -0.09, "PBEsol": 0.06, "RPBE": -0.13}, {"member": "O as an interstitial", "note": "In r²SCAN, at the interface, the final single point has forces of up to 0.46 eV/Å, so the form may lie somewhat lower. In r²SCAN, PBEsol and RPBE, at the interface, the cell without the guest is magnetic, which may be an artefact. In r²SCAN, PBEsol and RPBE, on the faces, the cell without the guest is magnetic, and the guest can change its moments. The clean TiSi2 parts more easily within itself, so this isn't where the joint would break, and its own atoms may also gain by staying on the other face.", "r²SCAN": -0.23, "PBEsol": -0.26, "RPBE": -0.52}, {"member": "F as an interstitial", "note": "A form that counts at the interface moves three or more of the host's atoms by over 0.6 Å in this narrow cell, so its energy may depend on the coverage. In r²SCAN, at the interface, the final single point has forces of up to 0.41 eV/Å, so the form may lie somewhat lower. In r²SCAN, PBEsol and RPBE, at the interface, the cell without the guest is magnetic, which may be an artefact. In r²SCAN, PBEsol and RPBE, on the faces, the cell without the guest is magnetic, and the guest can change its moments. The clean TiSi2 parts more easily within itself, so this isn't where the joint would break, and its own atoms may also gain by staying on the other face.", "r²SCAN": -1.73, "PBEsol": -2.07, "RPBE": -2.08}], "agreement": {"margin": 0.05, "all methods": {"on_each_member's_sign": {"agree": 4, "disagree": 1, "too_close_to_tell": 1}, "on_each_pair's_order": {"agree": 14, "disagree": 0, "too_close_to_tell": 1}}, "PBEsol against r²SCAN": {"on_each_member's_sign": {"agree": 4, "disagree": 1, "too_close_to_tell": 1}, "on_each_pair's_order": {"agree": 14, "disagree": 0, "too_close_to_tell": 1}, "mean_difference": 0.025, "mean_absolute_difference_as_percent_of_the_mean_size": 36.0, "mean_absolute_difference_in_changes_between_members_as_percent_of_their_mean_size": 31.7}, "RPBE against r²SCAN": {"on_each_member's_sign": {"agree": 5, "disagree": 0, "too_close_to_tell": 1}, "on_each_pair's_order": {"agree": 15, "disagree": 0}, "mean_difference": -0.133, "mean_absolute_difference_as_percent_of_the_mean_size": 34.0, "mean_absolute_difference_in_changes_between_members_as_percent_of_their_mean_size": 23.6}}}, {"quantity": "change in the ideal work of separation, in eV for each guest, when the interface is parted into two free faces, with the guest on the face of the other material", "methods_and_checks": ["r²SCAN relaxations, from a learned potential's search, with the other methods as single points on those structures, scaled to their own lattices. They're at 0 K, with one guest in a small periodic cell. A guest is kept to its named sort of site, in the bulk too, though it may prefer another. In our tests on 6 cases at interfaces, twice the area moved the lowest segregation energy by 0.04 eV on average (8% of the mean size, and at most 0.11 eV), and the change in the work of separation by 0.07 eV on average (8% of the mean size, and at most 0.18 eV). Harder searches on other potentials found a form over 0.05 eV lower, in the bulk or at the interface, in none of 20 random cases, and on the faces in 4 of 20. None of those tests had a compound wire or SiO2. An added guest in a conducting compound has many forms. This sort missed its lab check, of the sign of a guest's effect on adhesion. With the guest in the lowest form that counted on either face, r²SCAN (in some cases r²SCAN+rVV10) had the right sign in 12 of 13 cases where it lowers a measured adhesion, and in 6 of 11 where it raises one (3 of 11 before we found values on oxides' faces unsound, and stopped counting them). With the guest kept on the wire's face those were 9 of 13 and 9 of 11. Most of the measurements are loose, and a bare face can be far more reactive than a real one."], "members": [{"member": "H as an interstitial", "note": "In r²SCAN, at the interface, the final single point has forces of up to 0.46 eV/Å, so the form may lie somewhat lower. In r²SCAN, PBEsol and RPBE, at the interface, the cell without the guest is magnetic, which may be an artefact. In r²SCAN, PBEsol and RPBE, on the faces, the cell without the guest is magnetic, and the guest can change its moments. The clean TiSi2 parts more easily within itself, so this isn't where the joint would break, and its own atoms may also gain by staying on the other face.", "r²SCAN": -0.76, "PBEsol": -0.76, "RPBE": -0.8}, {"member": "B as an interstitial", "note": "In r²SCAN, at the interface, the final single point has forces of up to 0.46 eV/Å, so the form may lie somewhat lower. In r²SCAN, PBEsol and RPBE, at the interface, the cell without the guest is magnetic, which may be an artefact. In r²SCAN, PBEsol and RPBE, on the faces, the cell without the guest is magnetic, and the guest can change its moments. The clean TiSi2 parts more easily within itself, so this isn't where the joint would break, and its own atoms may also gain by staying on the other face.", "r²SCAN": 1.3, "PBEsol": 1.29, "RPBE": 1.13}, {"member": "C as an interstitial", "note": "In r²SCAN, at the interface, the final single point has forces of up to 0.47 eV/Å, so the form may lie somewhat lower. In r²SCAN, PBEsol and RPBE, at the interface, the cell without the guest is magnetic, which may be an artefact. In r²SCAN, PBEsol and RPBE, on the faces, the cell without the guest is magnetic, and the guest can change its moments. The clean TiSi2 parts more easily within itself, so this isn't where the joint would break, and its own atoms may also gain by staying on the other face.", "r²SCAN": 0.52, "PBEsol": 0.62, "RPBE": 0.3}, {"member": "N as an interstitial", "note": "In r²SCAN, at the interface, the final single point has forces of up to 0.46 eV/Å, so the form may lie somewhat lower. In r²SCAN, PBEsol and RPBE, at the interface, the cell without the guest is magnetic, which may be an artefact. In r²SCAN, PBEsol and RPBE, on the faces, the cell without the guest is magnetic, and the guest can change its moments. The clean TiSi2 parts more easily within itself, so this isn't where the joint would break, and its own atoms may also gain by staying on the other face.", "r²SCAN": -0.72, "PBEsol": -0.69, "RPBE": -0.89}, {"member": "O as an interstitial", "note": "In r²SCAN, at the interface, the final single point has forces of up to 0.46 eV/Å, so the form may lie somewhat lower. In r²SCAN, PBEsol and RPBE, at the interface, the cell without the guest is magnetic, which may be an artefact. In r²SCAN, PBEsol and RPBE, on the faces, the cell without the guest is magnetic, and the guest can change its moments. The clean TiSi2 parts more easily within itself, so this isn't where the joint would break, and its own atoms may also gain by staying on the other face.", "r²SCAN": -1.69, "PBEsol": -1.72, "RPBE": -1.82}, {"member": "F as an interstitial", "note": "A form that counts at the interface moves three or more of the host's atoms by over 0.6 Å in this narrow cell, so its energy may depend on the coverage. In r²SCAN, at the interface, the final single point has forces of up to 0.41 eV/Å, so the form may lie somewhat lower. In r²SCAN, PBEsol and RPBE, at the interface, the cell without the guest is magnetic, which may be an artefact. In r²SCAN, PBEsol and RPBE, on the faces, the cell without the guest is magnetic, and the guest can change its moments. The clean TiSi2 parts more easily within itself, so this isn't where the joint would break, and its own atoms may also gain by staying on the other face.", "r²SCAN": -2.33, "PBEsol": -2.66, "RPBE": -2.46}], "agreement": {"margin": 0.05, "all methods": {"on_each_member's_sign": {"agree": 6, "disagree": 0}, "on_each_pair's_order": {"agree": 14, "disagree": 1}}, "PBEsol against r²SCAN": {"on_each_member's_sign": {"agree": 6, "disagree": 0}, "on_each_pair's_order": {"agree": 14, "disagree": 0, "too_close_to_tell": 1}, "mean_difference": -0.04, "mean_absolute_difference_as_percent_of_the_mean_size": 6.8, "mean_absolute_difference_in_changes_between_members_as_percent_of_their_mean_size": 9.4}, "RPBE against r²SCAN": {"on_each_member's_sign": {"agree": 6, "disagree": 0}, "on_each_pair's_order": {"agree": 14, "disagree": 0, "too_close_to_tell": 1}, "mean_difference": -0.143, "mean_absolute_difference_as_percent_of_the_mean_size": 11.7, "mean_absolute_difference_in_changes_between_members_as_percent_of_their_mean_size": 4.3}}}]}